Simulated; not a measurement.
{"formula": "Lu2S3", "space_group": "Pnma", "property": "effective masses", "method": {"name": "r²SCAN without spin–orbit coupling or phonons, as the bare bands' conductivity masses, averaged over each edge's carriers at 300 K", "program": "The DFT code and BoltzTraP2 26.3.1", "known_error": "In our tests against HSE06 with spin–orbit coupling, r²SCAN's mean masses were 8% off for the electrons of 12 semiconductors and 13% off for the holes of nine, which were mostly too light."}, "notes": ["A carrier's mass is the harmonic mean over directions.", "The distance to the next band is the least at one k-point, among the states within 0.1 eV of the edge.", "The remaining notes are on the crystal's structure and ground state.", "A real form can lie above another if it is made at high pressure or temperature. DFT can also misrank two forms, as r²SCAN puts rutile above anatase, and hcp Co above bcc."], "values": {"electron_mass_mₑ": 0.44, "electron_masses_by_direction_mₑ": {"along b": 0.34, "along c": 0.49, "along a": 0.56}, "electron_density_of_states_mass_mₑ": 0.45, "effective_density_of_conduction_states_at_300_K_per_cm3": 7.5e+18, "conduction_bottom_at": "Γ", "distance_to_the_next_conduction_band_eV": 0.93, "hole_mass_mₑ": 0.76, "hole_masses_by_direction_mₑ": {"along c": 0.45, "along a": 0.89, "along b": 1.7}, "hole_density_of_states_mass_mₑ": 0.84, "effective_density_of_valence_states_at_300_K_per_cm3": 1.9e+19, "valence_top_at": "Γ", "distance_to_the_next_valence_band_eV": 0.21}, "structure": {"cell": {"a": 10.401, "b": 3.768, "c": 10.366}, "sites": [["Lu", "4c", 0.0111, 0.25, 0.187], ["Lu", "4c", 0.1916, 0.25, 0.5038], ["S", "4c", 0.118, 0.25, 0.9441], ["S", "4c", 0.2743, 0.25, 0.1923], ["S", "4c", 0.4537, 0.25, 0.8728]], "relaxed_in": "r²SCAN", "starting_structure": "a calculated one from the Materials Project"}, "ground_state": {"method": "r²SCAN", "program": "dft", "energy_above_hull_meV_per_atom": 56, "magnetic_order": "none"}, "notes_on_the_results": {"notes": ["The remaining notes are on the crystal's structure and ground state.", "The crystal lies 56 meV per atom above another structure of this formula, one built by analogy with a form of Sc₂S₃, in space group Fddd.", "At its size, the gap in r²SCAN is typically 20 to 40% too narrow, by our tests, and can be under half the real one."]}, "run_times": {"this_property": ["r²SCAN single point with band energies, 6 runs (20 atoms, 24 k-points): from 11 s (bands at 32 k-points) to 40 s (bands at 320 k-points) on 16 vCPUs (AMD EPYC), summing to 2.9 min.", "BoltzTraP2, band interpolation and Boltzmann transport (20 atoms, 5 bands, 514 irreducible k-points): 12 s on 4 vCPUs (AMD EPYC).", "Together these used 47 vCPU-minutes."]}}